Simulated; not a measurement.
{"material": "amorphous Sb₃₀Se₇₀", "family": "infrared chalcogenide glasses", "design": {"base": "Se", "second": "Sb", "second_percent": 30, "third": null, "third_percent": 0, "fourth": null, "fourth_percent": 0}, "nominal_atomic_percent": {"Sb": 30.0, "Se": 70.0}, "method": "One cell of this glass. A learned potential (a NEP) made a melt of about 100 atoms at 1400 K. The DFT code then cooled it on r²SCAN+rVV10's own forces, from 1200 to 300 K at 14 K/ps under 0.3 GPa, at Γ, with large-core PAW datasets, a cutoff of 300 eV, a smearing of 0.15 eV, steps of 10 fs and a loose convergence of the electrons. It then relaxed the atoms and the volume at 0 K, with its usual datasets. One cell's values scatter about the glass's. The load was chosen to bring six trial glasses near their measured densities when a learned potential cooled them. So fast a quench leaves more disorder than a real glass has, and the composition may really crystallise or unmix. The DFT code calculated the cells in r²SCAN+rVV10 at Γ, without spin. A cell counts as relaxed if no force is over 0.15 eV/Å. A learned potential proposes how the ions follow a strain or a field, and directions in which it slides are pinned. That can leave one cell's modulus a fifth too high. The moduli are Voigt's averages, an upper bound. Neighbours are counted within 0.4 Å of the sum of their covalent radii but not across four-membered rings, and their means are over the atoms. The mean bond length averages each kind of bond's median. The formation energy is from the elements' crystals, in the same build and at the same cutoff but on their own k-meshes, with no correction. The electrons' responses are plain r²SCAN's. ε∞ and the Born charges are by perturbation theory, on a shifted 2×2×2 mesh. The spectrum is the DFT code's, of independent electrons on a 2×2×2 mesh, with the empty bands raised by HSE06's shift. Tauc's line is fitted where α is 100,000 to 400,000 per cm. The index is at 1550 nm, from that spectrum alone. The index leaves out the defects' absorption, below the Tauc gap or under 0.25 eV in r²SCAN. From that cut up to the foot of the range of Tauc's fit, or to 0.2 eV above the cut if that is higher, ε₂ is capped by a curve of Tauc's form, (1 − cut/E)², which is scaled to meet the spectrum there, so that ε₂ falls to zero with no step. That shape is a choice. The cut, and the share of ε₂ that the cap keeps, are the whole glass's. A nearly gapless cell's index can be a fifth from the others'. In plain r²SCAN this cell's gap is 1.34 eV at Γ, but 1.27 eV on the spectrum's mesh, so a gap at Γ overstates its band gap.", "check_against_measurements": "None of these values has been checked against measurements.", "atoms_in_the_cell": {"Sb": 30, "Se": 70}, "density_g_per_cm3": 4.841, "youngs_modulus_gpa": null, "mean_coordination": 2.36, "mean_bond_length_angstrom": 2.572, "formation_energy_ev_per_atom": -0.117, "static_dielectric_constant": 17.91, "refractive_index": 2.971, "tauc_gap_ev": 1.593, "bulk_modulus_gpa": null, "shear_modulus_gpa": null, "electronic_dielectric_constant": 8.869, "hse06_gap_between_levels_at_gamma_ev": 1.78, "failures": [], "structure_relaxed_by_dft": {"cubic_cell_side_angstrom": 14.658, "positions_angstrom": {"Sb": [[6.31, 2.175, 14.148], [8.854, 5.262, 0.37], [3.501, 13.697, 13.939], [9.57, 0.084, 8.317], [11.771, 3.706, 6.992], [13.39, 4.431, 11.289], [3.994, 12.726, 2.85], [14.254, 13.121, 7.425], [3.468, 13.123, 8.382], [7.006, 12.918, 0.338], [14.222, 7.414, 3.77], [10.004, 11.676, 5.474], [0.004, 8.42, 11.562], [3.091, 8.683, 4.661], [6.347, 11.045, 6.052], [11.724, 7.929, 14.033], [7.881, 3.578, 9.222], [11.99, 3.322, 1.46], [12.441, 12.601, 10.85], [3.743, 4.802, 13.421], [11.904, 9.138, 8.862], [5.182, 1.393, 6.886], [10.49, 9.612, 2.349], [9.746, 0.42, 4.034], [10.124, 2.544, 12.199], [12.523, 14.077, 1.085], [13.888, 11.606, 3.716], [4.729, 6.719, 10.606], [10.658, 6.657, 5.034], [4.639, 2.517, 3.349]], "Se": [[5.412, 7.451, 1.028], [4.409, 13.623, 6.005], [5.551, 3.884, 1.351], [14.239, 4.306, 7.486], [12.005, 0.855, 9.035], [1.78, 1.295, 4.965], [0.695, 9.646, 2.809], [0.193, 13.431, 2.14], [8.208, 9.584, 0.986], [3.57, 9.053, 10.486], [7.528, 8.089, 9.033], [4.976, 4.596, 4.983], [4.846, 5.815, 8.141], [1.043, 12.169, 5.49], [13.702, 6.621, 9.949], [3.064, 7.693, 1.161], [8.572, 2.231, 7.119], [12.131, 10.353, 0.556], [14.251, 7.366, 13.887], [12.146, 1.158, 3.195], [9.893, 12.713, 2.961], [5.187, 10.394, 11.537], [14.46, 9.352, 8.2], [12.47, 8.557, 5.387], [11.152, 7.116, 1.834], [9.88, 12.514, 11.41], [8.712, 9.837, 13.386], [11.166, 5.004, 13.861], [12.379, 4.742, 4.611], [13.69, 12.641, 13.328], [4.952, 0.413, 9.297], [7.531, 4.204, 12.952], [8.984, 14.643, 14.538], [4.209, 2.362, 12.657], [0.52, 14.087, 12.198], [1.461, 6.807, 5.437], [8.215, 1.433, 10.683], [1.384, 0.036, 8.399], [12.336, 9.806, 11.406], [8.174, 10.343, 9.166], [12.996, 1.589, 14.371], [11.193, 14.548, 6.14], [5.809, 14.497, 2.078], [12.19, 0.957, 11.414], [0.004, 3.104, 9.459], [8.435, 9.562, 5.309], [2.951, 10.043, 6.862], [2.044, 2.487, 2.931], [2.867, 2.685, 6.525], [4.716, 8.406, 6.808], [11.298, 11.59, 8.382], [7.937, 13.161, 6.056], [5.68, 10.903, 3.521], [2.397, 12.697, 11.834], [2.49, 5.546, 11.251], [10.393, 5.905, 7.489], [4.056, 11.46, 0.546], [0.442, 11.358, 9.202], [5.226, 3.568, 9.061], [8.903, 7.169, 10.754], [6.216, 11.546, 9.796], [6.217, 7.69, 3.236], [1.592, 4.342, 0.125], [6.909, 5.623, 4.098], [7.861, 7.618, 12.784], [5.834, 13.793, 12.824], [9.408, 3.051, 1.678], [10.931, 4.234, 10.33], [2.23, 5.658, 2.013], [10.102, 12.688, 13.754]]}}, "notes_on_the_results": {"why_null": "Values of youngs_modulus_gpa, bulk_modulus_gpa and shear_modulus_gpa that aren't known to be sound are left out."}, "run_times": ["melt and quench on a learned NEP in LAMMPS, and an anneal on PET-MAD-S 1.6, of which only 4 hot melts are used here, 6 runs (100 atoms): 707 to 848 s each on 4 vCPUs (AMD EPYC, Intel Xeon).", "r²SCAN+rVV10 dynamics in the DFT code, for one of a quench's four stages, 16 runs (100 atoms): 2,454 to 7,213 s each on 16 vCPUs (AMD EPYC, Intel Xeon).", "r²SCAN+rVV10 relaxation, 4 runs (100 atoms): 221 to 397 s each on 8 vCPUs (AMD EPYC, Intel Xeon).", "r²SCAN+rVV10 elastic constants in the DFT code, with the ions' moves proposed by the learned potential PET-MAD-S 1.6, 3 runs (100 atoms): 331 to 672 s each on 16 vCPUs (AMD EPYC, Intel Xeon).", "r²SCAN optical spectrum and HSE06 levels in the DFT code, 4 runs (100 atoms): 197 to 594 s each on 16 vCPUs (Intel Xeon).", "elastic constants in the DFT code, with no result: 286 s on 16 vCPUs (AMD EPYC).", "r²SCAN response to a field in the DFT code, 4 runs (100 atoms): 427 to 2,015 s each on 16 vCPUs (AMD EPYC, Intel Xeon).", "r²SCAN+rVV10 force constants in the DFT code, along moves proposed by the learned potential PET-MAD-S 1.6, 4 runs (100 atoms): 159 to 398 s each on 16 vCPUs (AMD EPYC, Intel Xeon)."]}